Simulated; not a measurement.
{"formula": "Sr4Pd4O11", "space_group": "P1", "property": "spin–orbit splittings at the band edges", "method": {"name": "r²SCAN with spin–orbit coupling", "program": "dft", "known_error": "In our tests on 11 semiconductors with no atom heavier than tellurium, r²SCAN's split-off energies were typically 5% under the measured ones (in Carrier and Wei, arXiv:cond-mat/0403409), while its gaps are usually too narrow, and its spin splittings have had only one test against measurement (Sakano et al., arXiv:1205.3005)."}, "notes": ["The bands, and so the gap, were made self-consistent with spin–orbit coupling, with no atom moved."], "caution": "The crystal's structure or ground state is in some doubt; see the notes after the results.", "structure": {"cell": {"a": 5.574, "b": 5.65, "c": 7.874, "alpha": 91.13, "beta": 90.2, "gamma": 90.88}, "sites": [["Sr", "1a", 0, 0, 0], ["Sr", "1a", 0.0604, 0.9851, 0.4983], ["Sr", "1a", 0.5153, 0.5332, 0.9912], ["Sr", "1a", 0.5839, 0.5085, 0.5003], ["Pd", "1a", 0.0448, 0.505, 0.2459], ["Pd", "1a", 0.0503, 0.5023, 0.7475], ["Pd", "1a", 0.5387, 0.0159, 0.2476], ["Pd", "1a", 0.5404, 0.0147, 0.749], ["O", "1a", 0.0628, 0.4261, -0.0018], ["O", "1a", 0.104, 0.5523, 0.4946], ["O", "1a", 0.2536, 0.802, 0.7921], ["O", "1a", 0.2587, 0.7962, 0.2018], ["O", "1a", 0.3453, 0.3038, 0.7132], ["O", "1a", 0.5097, 0.9415, 0.4977], ["O", "1a", 0.5531, 0.1004, 0.0017], ["O", "1a", 0.7556, 0.7174, 0.7705], ["O", "1a", 0.7668, 0.7308, 0.2331], ["O", "1a", 0.8305, 0.2275, 0.2944], ["O", "1a", 0.8369, 0.2169, 0.704]], "relaxed_in": "r²SCAN", "starting_structure": "a calculated one from the Open Quantum Materials Database"}, "values": {"r²SCAN_gap_without_the_coupling_eV": 0.06, "r²SCAN_gap_with_the_coupling_eV": 0.0}, "ground_state": {"method": "r²SCAN", "program": "dft", "energy_above_hull_meV_per_atom": 94, "magnetic_order": "none"}, "notes_on_the_results": {"notes": ["With the coupling any gap is under 0.05 eV in this functional, so there are no band edges to tell of.", "HSE06 with the coupling keeps a gap, of 0.47 eV.", "The remaining notes are on the crystal's structure and ground state.", "In r²SCAN, a gap as narrow as this crystal's is often half the real one, or less."]}, "run_times": {"this_property": ["r²SCAN+SOC single point with band energies (19 atoms, 108 k-points, with a search for the band edges over many further k-points): 76 s on 16 vCPUs (AMD EPYC)."]}}